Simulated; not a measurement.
{"formula": "AgIn5", "space_group": "Cmmm", "property": "plasma frequency and Fermi velocity", "method": {"name": "r²SCAN", "program": "The DFT code and BoltzTraP2 26.3.1", "known_error": "In our tests on 28 metals, its plasma frequencies missed the measured ones by 13% in the median and were mostly too high, most of all in the magnets Fe and FeSn, at 1.7 and 2.6 times the measured."}, "notes": ["BoltzTraP2 interpolated the bands from 4494 irreducible k-points. The sums over the Fermi surface are at 300 K, without spin–orbit coupling. The plasma frequency is Drude's, unscreened. All electrons are taken to have one mean free path λ, which isn't calculated. Correlations that make electrons heavier are left out."], "caution": "The crystal's structure or ground state is in some doubt; see the notes after the results.", "values": {"plasma_frequency_eV": 9.09, "rms_fermi_velocity_1e5_m_per_s": 13.7, "resistivity_times_mean_free_path_1e-16_ohm_m2": 8.43, "lowest_plasma_frequency_eV": 8.9, "highest_plasma_frequency_eV": 9.33, "resistivity_times_mean_free_path_along_best_axis_1e-16_ohm_m2": 8.13, "resistivity_times_mean_free_path_along_worst_axis_1e-16_ohm_m2": 8.66}, "structure": {"cell": {"a": 4.609, "b": 13.727, "c": 4.595}, "sites": [["Ag", "2a", 0, 0, 0], ["In", "2c", 0.5, 0, 0.5], ["In", "4i", 0, 0.3398, 0], ["In", "4j", 0, 0.161, 0.5]], "relaxed_in": "r²SCAN", "starting_structure": "a calculated one from the Alexandria database"}, "ground_state": {"method": "r²SCAN", "program": "dft", "energy_above_hull_meV_per_atom": 71, "magnetic_order": "none"}, "notes_on_the_results": {"notes": ["The plasma frequency is 9.33 eV along c, 9.03 along a and 8.90 along b, with a root mean square of 9.09. On their own k-mesh, these sums have 0.41 states per eV and atom at the Fermi level.", "The resistivity times λ is 8.13 × 10⁻¹⁶ Ω m² along c, 8.53 along a and 8.66 along b, with a harmonic mean of 8.43.", "The remaining notes are on the crystal's structure and ground state.", "Another structure of this formula, one from Alexandria in space group P4/mmm, lies 23 meV per atom below the crystal."]}, "run_times": {"this_property": ["r²SCAN single point with band energies (6 atoms, 288 k-points, bands at 99 k-points): 18 s on 4 vCPUs (Intel Xeon).", "r²SCAN single point with band energies, 9 runs (6 atoms, 288 k-points): from 5 s (bands at 320 k-points) to 25 s (bands at 1,620 k-points) on 16 vCPUs, summing to 2.0 min.", "BoltzTraP2, band interpolation and Boltzmann transport, 4 runs (6 atoms): from 10 s (6 bands, 261 irreducible k-points) to 19 s (6 bands, 1,620 irreducible k-points) on 4 vCPUs (AMD EPYC), summing to 51 s.", "BoltzTraP2, band interpolation and Boltzmann transport (6 atoms, 6 bands, 4,494 irreducible k-points): 74 s on 32 vCPUs (AMD EPYC).", "Together these used 76 vCPU-minutes."]}}